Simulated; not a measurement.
{"formula": "C5H6Cl2GaN", "space_group": "P-1", "property": "effective masses", "method": {"name": "r²SCAN+rVV10 without spin–orbit coupling or phonons, as the bare bands' conductivity masses, averaged over each edge's carriers at 300 K", "program": "The DFT code and BoltzTraP2 26.3.1"}, "notes": ["A carrier's mass is the harmonic mean over directions.", "The distance to the next band is the least at one k-point, among the states within 0.1 eV of the edge.", "A density-of-states mass gives the effective density of states at 300 K, and can lie under the conductivity mass where a band isn't parabolic.", "Values are capped at 50 mₑ. A heavier mass is only rough, and the interpolation's noise can make it far too light.", "Coordinates of k are in the reciprocal axes of the conventional cell.", "The remaining notes are on the crystal's structure and ground state.", "In a crystal of molecules, the gap in r²SCAN+rVV10 was typically 35 to 45% narrower than by G₀W₀ in our tests."], "caution": "Some of these results are doubtful; see the notes after them.", "values": {"electron_mass_mₑ": 6.3, "electron_masses_by_direction_mₑ": {"at 10° from the normal to the ac plane": 2.9, "at 9° from a": 8.6, "at 2° from the normal to the ab plane": "over 50"}, "electron_density_of_states_mass_mₑ": 5.5, "effective_density_of_conduction_states_at_300_K_per_cm3": 3.2e+20, "conduction_bottom_at": "zone-boundary point k = (0.5, 0, 0)", "distance_to_the_next_conduction_band_eV": 0.09, "hole_mass_mₑ": 8.4, "hole_masses_by_direction_mₑ": {"at 12° from b": 5.3, "at 19° from the normal to the bc plane": 9.5, "normal to the ab plane": 16}, "hole_density_of_states_mass_mₑ": 10, "effective_density_of_valence_states_at_300_K_per_cm3": 8e+20, "valence_top_at": "near k = (0.23, −0.34, 0.49)", "distance_to_the_next_valence_band_eV": 0.0}, "structure": {"cell": {"a": 7.838, "b": 8.338, "c": 13.218, "alpha": 87.52, "beta": 74.85, "gamma": 65.47}, "sites": [["N", "2i", 0.1294, 0.081, 0.1313], ["N", "2i", 0.2349, 0.5396, 0.6608], ["H", "2i", -0.0047, 0.6804, 0.6042], ["H", "2i", 0.0369, 0.9361, 0.246], ["H", "2i", 0.1311, 0.6258, 1.0127], ["H", "2i", 0.1393, 0.8742, 0.5042], ["H", "2i", 0.2021, 0.2354, 0.0164], ["H", "2i", 0.2096, 0.2765, 0.8134], ["H", "2i", 0.3022, 0.9348, 0.7714], ["H", "2i", 0.3881, 0.7091, 0.9031], ["H", "2i", 0.3543, 0.4031, 0.3827], ["H", "2i", 0.4705, 0.8339, 0.5113], ["H", "2i", 0.4836, 0.4116, 0.7117], ["H", "2i", 0.475, 0.9436, 0.9123], ["Ga", "2i", 0.1138, 0.3803, 0.7296], ["Ga", "2i", 0.3971, 0.9684, 0.1496], ["C", "2i", 0.0074, 0.9669, 0.8102], ["C", "2i", 0.0857, 0.2011, 0.0601], ["C", "2i", 0.099, 0.722, 0.9547], ["C", "2i", 0.1389, 0.6668, 0.6043], ["C", "2i", 0.195, 0.8945, 0.8206], ["C", "2i", 0.2195, 0.7746, 0.5498], ["C", "2i", 0.2419, 0.7695, 0.8936], ["C", "2i", 0.4041, 0.7509, 0.5534], ["C", "2i", 0.4136, 0.5155, 0.6646], ["C", "2i", 0.5024, 0.6193, 0.6116], ["Cl", "2i", 0.1343, 0.226, 0.5923], ["Cl", "2i", 0.195, 0.4388, 0.2108], ["Cl", "2i", 0.35, 0.9801, 0.3212], ["Cl", "2i", 0.4817, 0.6928, 0.0962]], "relaxed_in": "r²SCAN+rVV10", "starting_structure": "a measured one from the Crystallography Open Database"}, "ground_state": {"method": "r²SCAN+rVV10", "program": "dft", "energy_above_hull_meV_per_atom": 180, "magnetic_order": "none"}, "notes_on_the_results": {"notes": ["Electrons, whose edge lies at the zone-boundary point k = (0.5, 0, 0): 2.90 mₑ at 10° from the normal to the ac plane, 8.59 at 9° from a and 61 at 2° from the normal to the ab plane, with a harmonic mean of 6.29. Their density-of-states mass, with all bands and valleys, is 5.49 mₑ. At the edge's own wavevector, the next band lies 0.19 eV higher. Among the states within 0.1 eV of the edge, that vertical distance falls to about 0.09 eV.", "HSE06 puts the valence top at zone-boundary point k = (0, 0.5, 0), so the holes' masses may differ from these.", "The remaining notes are on the crystal's structure and ground state.", "Its volume ends 5% smaller than in the measured structure from which it began. The calculation leaves out thermal and zero-point expansion."], "on_the_method": {"known_error": "We have no test on crystals of molecules or on bands as narrow as its electrons' and holes', whose masses depend strongly on the functional, and whose real carriers often hop as small polarons."}}, "run_times": {"this_property": ["r²SCAN+rVV10 single point with band energies, 6 runs (60 atoms, 18 k-points): from 11 s (bands at 7 k-points) to 1.9 min (bands at 320 k-points) on 16 vCPUs, summing to 5.1 min.", "BoltzTraP2, band interpolation and Boltzmann transport (60 atoms, 16 bands, 294 irreducible k-points): 5 s on 4 vCPUs (Intel Xeon).", "Together these used 81 vCPU-minutes."]}}